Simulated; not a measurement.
{"formula": "Rb3HgGe2Br9", "space_group": "P-3m1", "property": "spin–orbit splittings at the band edges", "method": {"name": "r²SCAN with spin–orbit coupling", "program": "dft", "known_error": "In our tests on 11 semiconductors with no atom heavier than tellurium, r²SCAN's split-off energies were typically 5% under the measured ones (in Carrier and Wei, arXiv:cond-mat/0403409), while its gaps are usually too narrow, and its spin splittings have had only one test against measurement (Sakano et al., arXiv:1205.3005)."}, "notes": ["The bands, and so the gap, were made self-consistent with spin–orbit coupling, with no atom moved.", "The crystal has an inversion, which with time reversal keeps every level twofold, so no band's spins are split.", "Coordinates of k are in the reciprocal axes of the conventional cell."], "caution": "The crystal's structure or ground state is in some doubt; see the notes after the results.", "values": {"r²SCAN_gap_without_the_coupling_eV": 0.66, "r²SCAN_gap_with_the_coupling_eV": 0.64, "valence_top_at": "near k = (0.15, 0.15, 0)", "conduction_bottom_at": "Γ", "valence_spin_splitting_meV": 0, "valence_spin_splitting_coefficient_α_eV_Å": 0, "conduction_spin_splitting_meV": 0, "conduction_spin_splitting_coefficient_α_eV_Å": 0}, "structure": {"cell": {"a": 7.743, "c": 9.484}, "sites": [["Rb", "1a", 0, 0, 0], ["Rb", "2d", "1/3", "2/3", 0.3354], ["Hg", "1b", 0, 0, 0.5], ["Ge", "2d", "1/3", "2/3", 0.835], ["Br", "3e", 0.5, 0, 0], ["Br", "6i", 0.1687, 0.8313, 0.6696]], "relaxed_in": "r²SCAN+rVV10", "starting_structure": "a calculated one from the Alexandria database"}, "ground_state": {"method": "r²SCAN+rVV10", "program": "dft", "energy_above_hull_meV_per_atom": 35, "magnetic_order": "none"}, "notes_on_the_results": {"notes": ["Without the coupling, neither edge is a threefold level that lies clear of the other bands, so no split-off energy is given.", "The remaining notes are on the crystal's structure and ground state.", "At its size, the gap in r²SCAN+rVV10 is typically 20 to 40% too narrow, by our tests, and can be under half the real one."]}, "run_times": {"this_property": ["r²SCAN single point, 2 runs (15 atoms): 25 s (100 k-points) and 26 s (18 k-points) on 4 vCPUs (Intel Xeon).", "r²SCAN single point with band energies, 2 runs (15 atoms, 4×4×4 k-mesh): 12 s (bands at 31 k-points) and 18 s (bands at 39 k-points) on 16 vCPUs.", "r²SCAN+SOC single point with band energies (15 atoms, 36 k-points, with a search for the band edges over many further k-points): 11 s on 16 vCPUs (AMD EPYC).", "Together these used 14 vCPU-minutes."]}}